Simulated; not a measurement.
{"formula": "Na3In(PO4)2", "space_group": "C2/m", "property": "band gap under pressure", "method": {"name": "r²SCAN, from cells of slightly less and more volume with the shape and atoms relaxed, at 0 K", "program": "dft", "known_error": "In our tests of r²SCAN on nine mostly stiff crystals without moments, the gap's dE/d ln V was on average 1.0 eV from the measured one and its dE/dP 7 meV per GPa, though a soft crystal's error per GPa can be many times that."}, "notes": ["The remaining notes are on the crystal's structure and ground state.", "The gap in r²SCAN is typically 20 to 30% too narrow, by our tests."], "values": {"gap_slope_with_pressure_meV_per_GPa": 57.3, "gap_slope_with_log_volume_eV": -4.59, "least_direct_gap_slope_with_log_volume_eV": -4.59, "hydrostatic_bulk_modulus_GPa": 80.1}, "structure": {"cell": {"a": 8.635, "b": 5.466, "c": 7.023, "beta": 90.14}, "sites": [["Na", "2a", 0, 0, 0], ["Na", "4i", 0.3104, 0, 0.7854], ["In", "2c", 0, 0, 0.5], ["P", "4i", 0.3469, 0, 0.2775], ["O", "4i", 0.2454, 0, 0.4571], ["O", "4i", 0.2493, 0, 0.099], ["O", "8j", 0.0452, 0.2701, 0.7213]], "relaxed_in": "r²SCAN", "starting_structure": "a calculated one from the Materials Project"}, "ground_state": {"method": "r²SCAN", "program": "dft", "energy_above_hull_meV_per_atom": 0, "band_gap_eV": 4.24, "magnetic_order": "none"}, "notes_on_the_results": {"notes": ["With 2% less and more volume (steps of 0.02 in ln V), and the shape and atoms relaxed, the pressure changes by +1.68 and −1.52 GPa, which is a bulk modulus of 80.1 GPa. Each 1% of volume changes a by 0.32%, b by 0.29% and c by 0.39%, and the angles too.", "The r²SCAN gap changes by +91 meV when squeezed and by −92 meV when stretched, so dE/d ln V is −4.59 eV and dE/dP is 57.3 meV per GPa.", "The least direct gap changes by +91 meV when squeezed and by −92 meV when stretched, so its dE/d ln V is −4.59 eV and its dE/dP is 57.3 meV per GPa."]}, "run_times": {"this_property": ["r²SCAN relaxation in a fixed cell, 9 runs (14 atoms, 240 k-points): from 10 s (2 steps) to 26 s (6 steps) on 16 vCPUs (AMD EPYC), summing to 2.5 min.", "r²SCAN single point with band energies, 3 runs (14 atoms, 64 k-points): from 14 s (bands at 78 k-points) to 16 s (bands at 53 k-points) on 4 vCPUs (AMD EPYC), summing to 45 s.", "Together these used 44 vCPU-minutes."]}}